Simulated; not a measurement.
{"formula": "Zr8Ru3Zn", "space_group": "P4/mmm", "property": "relaxed structure and formation energy", "method": {"name": "r²SCAN", "program": "dft", "known_error": "On alloys and other crystals with few anions or none in our tests, it missed measured formation enthalpies by 0.05 eV per atom and volumes by 1.5% on average. Its competing phases and elements may have used any of our builds. Put on one zero, their energies agreed within 0.13 meV per atom in nine of ten, but about one magnetic run in fifty ended in another state."}, "notes": ["A learned potential took the relaxation's first steps, and DFT finished it. No distortion of lower symmetry was looked for, except any that an order of spins or orbitals brings, so the crystal may be unstable against one.", "The hull is built from a list of measured and predicted phases of these elements, in the same method. Most of those were relaxed by a learned potential and then loosely by DFT, which in a few left the potential's cell as it was.", "In our tests the cohesive energies of 22 transition metals missed by 0.4 eV per atom on average, and a compound carries its elements' errors in proportion.", "The states at the Fermi level are averaged over about 0.1 eV.", "A label such as Zr1 counts that element's sites, in the structure's order.", "The formation energy is relative to ω-Zr (lower in r²SCAN than its usual form), hcp Ru and hcp Zn.", "Our list of phases has no other structure of this formula, so none was compared."], "values": {"formation_energy_eV_per_atom": -0.386, "energy_above_hull_meV_per_atom": 28, "cohesive_energy_eV_per_atom": 5.88, "band_gap_eV": 0.0, "states_at_fermi_level_per_eV_per_atom": 0.78, "unenhanced_sommerfeld_coefficient_mJ_per_K2_per_mol_of_atoms": 1.83, "density_g_per_cm3": 7.83, "volume_Å3_per_atom": 19.41, "magnetic_order": "none", "dimensions_of_bonding": 3, "is_polar": false, "nearest_neighbours_Å": {"Zr–Ru": 2.83, "Zr–Zn": 2.93}, "neighbours": {"Zr1, Zr2 and Zr3": "4 Ru at 2.83 Å and 9 Zr at 3.12 to 3.28 Å", "Zr4": "4 Zn at 2.93 Å and 9 Zr (4 at 3.13, 4 at 3.28 and 1 at 3.56 Å)", "Ru1 and Ru2": "8 Zr at 2.83 Å and 4 Ru at 3.28 Å", "Zn": "8 Zr at 2.93 Å and 4 Zn at 3.28 Å"}, "lowest_mixture_of_other_formulas": [{"formula": "ZrRu", "space_group": "Pm-3m", "share_of_atoms": 0.5, "formation_energy_eV_per_atom": -0.72, "structure_is_from": "the Materials Project"}, {"formula": "Zr", "share_of_atoms": 0.333}, {"formula": "ZrZn", "space_group": "Pm-3m", "share_of_atoms": 0.167, "formation_energy_eV_per_atom": -0.322, "structure_is_from": "the Materials Project"}], "energy_above_that_mixture_meV_per_atom": 28}, "structure": {"cell": {"a": 3.284, "c": 21.597}, "sites": [["Zr", "2g", 0, 0, 0.1707], ["Zr", "2g", 0, 0, 0.3202], ["Zr", "2h", 0.5, 0.5, 0.0745], ["Zr", "2h", 0.5, 0.5, 0.4176], ["Ru", "1a", 0, 0, 0], ["Ru", "2h", 0.5, 0.5, 0.2455], ["Zn", "1b", 0, 0, 0.5]], "relaxed_in": "r²SCAN", "before_relaxation": {"source": "a calculated one, made by putting other elements into a structure from the Materials Project or the Crystallography Open Database and relaxing it with the learned potential PET-OMat", "space_group": "P4/mmm", "cell": {"a": 3.295, "c": 21.564}, "sites": [["Zr", "2g", 0, 0, 0.1703], ["Zr", "2g", 0, 0, 0.3199], ["Zr", "2h", 0.5, 0.5, 0.0746], ["Zr", "2h", 0.5, 0.5, 0.4173], ["Ru", "1a", 0, 0, 0], ["Ru", "2h", 0.5, 0.5, 0.2453], ["Zn", "1b", 0, 0, 0.5]]}}, "notes_on_the_results": {"notes": ["No lower state came from starting with parallel or opposed spins."]}, "run_times": {"relaxation_and_ground_state": ["The learned potential PET-MAD, first guess at the structure, which DFT may not use (12 atoms): 14 s on 4 vCPUs (AMD EPYC).", "r²SCAN single point, 8 runs (12 atoms): from 12 s (128 k-points, light settings) to 27 s (484 k-points) on 4 vCPUs, summing to 2.5 min.", "r²SCAN single point, 3 runs (24 atoms, spin-polarised, light settings): from 17 s (64 k-points) to 34 s (128 k-points) on 16 vCPUs (AMD EPYC), summing to 79 s.", "r²SCAN relaxation (12 atoms, 162 k-points, 5 steps): 2.5 min on 4 vCPUs (AMD EPYC 7R43).", "r²SCAN single point with band energies (12 atoms, 196 k-points, bands at 120 k-points): 45 s on 4 vCPUs (Intel Xeon Platinum 8259CL).", "Together these used 45 vCPU-minutes."]}}